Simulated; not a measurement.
{"formula": "Y2AuAl6Ge4", "space_group": "R-3m", "property": "electric field gradients and quadrupole couplings", "method": {"name": "r²SCAN", "program": "dft", "known_error": "These runs use's own PAW data, which differ from the ground state's."}, "notes": ["The gradients are for atoms at rest. Vzz is the tensor's principal value of largest size. A coupling is the size of eQVzz/h, for the isotope's tabulated quadrupole moment Q (Stone, IAEA, INDC(NDS)-0833, 2021). A site's number counts its element's sites in the structure's order.", "Spin–orbit coupling is left out, which can move the gradients at and beside Au. In our tests it moved some heavy elements' by next to nothing, and Bi's in Bi₂Se₃ by over half."], "values": {"sites": {"Y": {"Vzz_1e21_V_per_m2": -0.12, "asymmetry": 0.0}, "Au": {"Vzz_1e21_V_per_m2": 8.36, "asymmetry": 0.0, "Vzz_axis": "along c (towards a neighbouring Al)", "isotope": "197Au", "quadrupole_coupling_size_MHz": 111, "highest_NQR_line_MHz": 55.3}, "Al1": {"Vzz_1e21_V_per_m2": -1.64, "asymmetry": 0.0, "isotope": "27Al", "quadrupole_coupling_size_MHz": 5.82, "highest_NQR_line_MHz": 1.74}, "Al2": {"Vzz_1e21_V_per_m2": -0.29, "asymmetry": 0.0, "isotope": "27Al", "quadrupole_coupling_size_MHz": 1.04, "highest_NQR_line_MHz": 0.312}, "Al3": {"Vzz_1e21_V_per_m2": 1.91, "asymmetry": 0.0, "isotope": "27Al", "quadrupole_coupling_size_MHz": 6.77, "highest_NQR_line_MHz": 2.03}, "Ge1": {"Vzz_1e21_V_per_m2": -1.88, "asymmetry": 0.0, "isotope": "73Ge", "quadrupole_coupling_size_MHz": 8.91, "highest_NQR_line_MHz": 1.49}, "Ge2": {"Vzz_1e21_V_per_m2": -2.94, "asymmetry": 0.0, "isotope": "73Ge", "quadrupole_coupling_size_MHz": 13.9, "highest_NQR_line_MHz": 2.32}}}, "structure": {"cell": {"a": 4.217, "c": 50.934}, "sites": [["Y", "6c", 0, 0, 0.4339], ["Au", "3a", 0, 0, 0], ["Al", "6c", 0, 0, 0.0504], ["Al", "6c", 0, 0, 0.1851], ["Al", "6c", 0, 0, 0.318], ["Ge", "6c", 0, 0, 0.135], ["Ge", "6c", 0, 0, 0.2663]], "relaxed_in": "r²SCAN", "starting_structure": "a calculated one, made by putting other elements into a structure from the Materials Project or the Crystallography Open Database and relaxing it with the learned potential PET-OMat"}, "ground_state": {"method": "r²SCAN", "program": "dft", "energy_above_hull_meV_per_atom": 0, "magnetic_order": "none"}, "notes_on_the_results": {"notes": ["By Löwdin's projections in the DFT code, Au's d orbitals hold 9.46 electrons, and dxy + dx²−y² − (dxz + dyz)/2 − dz² is +0.02, with z along the axis of Vzz. These counts move charge from anions to cations, so they compare only between sites with like neighbours, and to about 0.03 electron. A positive imbalance makes Vzz more positive, but uneven p orbitals, which aren't counted, often outweigh it.", "The gradient at Au is less sure than the known error says. Those of linear gold(I) were 11 to 38% too small, and those of square-planar gold(III) up to 1.9 mm/s off, most of all where the measured one is near zero.", "At Y, Al1, Al2, Al3, Ge1 and Ge2, a coarser mesh of k-points may change the gradient by up to a quarter, or by 0.04 × 10²¹ V/m² where it is small."]}, "run_times": {"this_property": ["r²SCAN single point with electric field gradients (13 atoms, 675 k-points): 37 s on 4 vCPUs (Intel Xeon).", "r²SCAN single point with electric field gradients on a coarser k-mesh as a check (13 atoms, 361 k-points): 35 s on 4 vCPUs (Intel Xeon).", "r²SCAN single point (13 atoms, 361 k-points): 29 s on 4 vCPUs (AMD EPYC).", "Together these used 6.7 vCPU-minutes."]}}